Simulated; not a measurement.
{"formula": "In4CrCl7", "space_group": "C2/m", "property": "magnetic ground state among collinear orders", "method": {"name": "r²SCAN+U+rVV10 (U = 1 eV on Cr)", "program": "dft", "known_error": "On oxides and halides with a U in our tests, it told rightly whether a magnet has a net moment or is an antiferromagnet in 158 of 184, missed measured ordered moments by 0.3 μB on average, and gave an order to 10 of 11 that really have none. Its competing phases and elements may have used any of our builds. Put on one zero, their energies agreed within 0.13 meV per atom in nine of ten, but about one magnetic run in fifty ended in another state."}, "notes": ["The moments are spins alone, and a site's is that within a sphere whose radius is about 0.4 of its atom's shortest bond.", "A label such as In2 counts that element's sites, in the structure's order.", "The polarisation is averaged over about 0.1 eV.", "Moments that are too large can reverse the polarisation's sign, as they do in iron."], "caution": "Some of these results are doubtful; see the notes after them.", "structure": {"cell": {"a": 19.324, "b": 4.951, "c": 6.829, "beta": 105.74}, "sites": [["In", "4i", 0.3131, 0, 0.7902], ["In", "4i", 0.4234, 0, 0.3712], ["Cr", "2a", 0, 0, 0], ["Cl", "2b", 0, 0.5, 0], ["Cl", "4i", 0.083, 0, 0.3299], ["Cl", "4i", 0.1014, 0, 0.857], ["Cl", "4i", 0.282, 0, 0.3405]], "relaxed_in": "r²SCAN+U+rVV10 (U = 1 eV on Cr)", "starting_structure": "a calculated one from the Alexandria database"}, "values": {"magnetic_order": "ferromagnetic", "kind_of_order_is_decided_in_this_method": false, "net_moment_μB_per_formula_unit": 3.35, "magnetisation_T": 0.12, "site_moments_μB": {"In2": -0.04, "Cr": 3.18, "Cl3": -0.03}, "spin_polarisation_at_fermi_level_percent": 5, "list_of_orders": [{"order": "spins opposed in none of the Cr–Cr pairs at 4.93 Å, none at 6.84 Å and all at 10.04 Å", "energy_meV_per_magnetic_atom": -0.2}, {"order": "parallel spins", "energy_meV_per_magnetic_atom": 0}, {"order": "spins opposed in none of the Cr–Cr pairs at 4.93 Å, all at 6.84 Å and none at 10.04 Å", "energy_meV_per_magnetic_atom": 3.9}, {"order": "spins opposed in none of the Cr–Cr pairs at 4.93 Å, all at 6.84 Å and all at 10.04 Å", "energy_meV_per_magnetic_atom": 4.0}, {"order": "spins opposed in all of the Cr–Cr pairs at 4.93 Å, none at 6.84 Å and half at 10.04 Å", "energy_meV_per_magnetic_atom": 224}]}, "ground_state": {"method": "r²SCAN+U+rVV10", "program": "dft", "energy_above_hull_meV_per_atom": 49}, "notes_on_the_results": {"notes": ["By their coarse meshes of k-points, the list's energies can be several meV off.", "The magnetic order is undecided, since the lowest states are too close to rank with confidence. One of them has opposed spins and no net moment, and the values are for another. The pairs that Cl bridges at over 140° are Cr–Cl–Cr at 4.95 Å (180°).", "This is the lowest state found from 11 collinear starts. The list's distances and energies, per Cr, are from rougher runs with fewer k-points, on the structure relaxed from parallel spins. With the two compared states relaxed and with the full k-points, the best other state lies 0.2 meV per Cr higher. The list leaves out further states, from +31 up.", "The electrons with a U may settle in several states, and this is the lowest that a search found in this cell.", "It isn't a half-metal: the minority spin has a gap of 1.54 eV, but the Fermi level lies 0.06 eV below it.", "The crystal comes out as a metal with its U, which suits insulators: a U favours moments, and an order of charges or orbitals that would open a gap can be missed."]}}